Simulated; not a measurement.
{"formula": "Ti3Sn7O20", "space_group": "Cmmm", "property": "point defect", "of": {"defect": "Cl on O's site", "site": ["O", "8o", 0.2029, 0, 0.2987]}, "method": {"name": "r²SCAN supercell at one k-point, searched from several starting structures in PBEsol, relaxed in VASP, given its energies by single points in our DFT code, corrected for its size, and set against HSE06's band edges", "program": "VASP 6.6.1 for the supercells' structures, with our DFT code for their energies, our DFT code for the band edges and the permittivity, and pydefect 0.10.1 for the correction", "known_error": "Twenty donors' levels were 0.15 eV from measured ones on average, but the seven deeper than 0.1 eV were 0.4 off and the worst 1.4; formation energies were 0.5 eV off for Schottky and Frenkel pairs, nearly all in halides, and a like calculation of neutral oxygen vacancies was 0.8 eV off. All those tests but the oxygen vacancies' had VASP's energies for the supercells, and not our DFT code's. The cells weren't relaxed again in our DFT code, which would usually change the energies only slightly. A capture's relaxation and emission peak are more sensitive to that."}, "notes": ["Only the nearest neighbours are listed, so longer bonds may be left out. In such a compound of Ti, HSE06's gap may be too wide as well as too narrow, and the levels' depths err with it. The edges' error also passes into the formation energies of charged states, and of those with a shallow or localised carrier.", "The remaining notes are on the crystal's structure and ground state.", "The gap in r²SCAN is typically 20 to 30% too narrow, by our tests."], "caution": "Some of these results are doubtful; see the notes after them.", "structure": {"cell": {"a": 6.657, "b": 6.662, "c": 15.678}, "sites": [["Ti", "2a", 0, 0, 0], ["Ti", "4l", 0, 0.5, 0.2995], ["Sn", "2c", 0.5, 0, 0.5], ["Sn", "4k", 0, 0, 0.1993], ["Sn", "4k", 0, 0, 0.3975], ["Sn", "4l", 0, 0.5, 0.0995], ["O", "4h", 0.1942, 0, 0.5], ["O", "4i", 0, 0.2972, 0], ["O", "8n", 0, 0.3088, 0.2032], ["O", "8n", 0, 0.3092, 0.3955], ["O", "8o", 0.1912, 0, 0.0959], ["O", "8o", 0.2029, 0, 0.2987]], "relaxed_in": "r²SCAN", "starting_structure": "a calculated one from the Materials Project"}, "values": {"host_band_gap_eV": 3.7, "stable_charges": [1, 0], "further_charges_may_be_stable": true, "transition_levels": [{"charges": "+1/0", "above_valence_band_eV": 3.16, "below_conduction_band_eV": 0.54, "kind": "electron localised at the defect"}], "formation_energy_with_fermi_level_at_valence_band_top_eV": {"+1": -0.3, "0": 2.86}, "formation_energy_with_fermi_level_in_mid_gap_eV": 1.55, "growth_for_these_energies": {"favours_the_defect": "most", "chemical_potentials_from_elements_at_0_K_eV": {"Cl": -1.2, "O": -2.29}, "in_equilibrium_with": ["the phases into which the crystal would decompose, in its place", "solid SnO₂ from the Materials Project", "solid SnCl₂ from the Materials Project"]}, "unpaired_electrons": {"+1": 0, "0": 1}, "capture_of_a_carrier": {"charge_before": 0, "captures": "hole", "zero_phonon_line_eV": 3.16, "relaxation_energy_eV": 0.69, "mean_phonon_energy_meV": 80, "huang_rhys_factor": 8.6, "classical_barrier_to_nonradiative_capture_eV": 2.22, "emission_peak_if_radiative_eV": 2.47, "emission_width_at_300_K_eV": 0.58}}, "ground_state": {"method": "r²SCAN", "program": "our DFT code", "energy_above_hull_meV_per_atom": 30, "magnetic_order": "none"}, "notes_on_the_results": {"notes": ["Charges from +1 to −1 were calculated, in a supercell of 120 atoms whose images lie 9.4 Å apart. There, at one mean-value k-point, away from Γ, VASP relaxed 13 defect structures with PBEsol, and then, with r²SCAN, the best at each charge that the defect held. A relaxation stops, often at its first step in the second functional, once it is predicted to gain under 4 meV more in the first or 8 meV in the second, and that gain is counted. One that runs out of steps may have up to 50 meV left. The size correction (after Kumagai and Oba) uses a static permittivity of 20 to 23 by axis. Of three sites it is on the one that is lowest at a charge of +1, by 0.13 and 0.64 eV in PBEsol. Its other charges were started only there, and on another site its levels may differ. Of the six sites that O has, only three were calculated.", "Aligned by the mean electrostatic potential, HSE06's valence-band top lies 0.82 eV below r²SCAN's, and its conduction-band bottom 0.52 eV above r²SCAN's, whose gap is 2.37 eV with the supercell's settings. These values leave out spin–orbit coupling, which hardly changes the ground state's gap. Unless it is said below, a deep level stays put while those edges move, so its depth changes by that edge's shift.", "The formation energies and levels are from single points in our DFT code with r²SCAN, at the same k-point, on the structures that VASP relaxed: the perfect cell's and the defect's at a charge of +1, and also as the trapped electron distorts it. The elements' energies are our DFT code's too, as the chemical potentials are. The structures, the spins, the orbitals that decide which states count and the relaxation that follows a capture are VASP's. So are r²SCAN's own gap and band edges above, and the energy by which the perfect crystal traps a carrier, which therefore compares only roughly with the energies here.", "At the level (+1/0) the electron is localised on a single Ti (one with 6 O neighbours). Its energy is taken from the orbital that it fills, in the distorted cell with that orbital empty, since r²SCAN would spread it out, and moves with the conduction-band bottom from r²SCAN to HSE06. It isn't known whether the defect can turn negative, since no starting structure put a second electron into the first one's distortion.", "At a charge of +1, it has 1 Ti at 2.30 Å, 2 Sn at 2.37 Å and 2 O at 2.77 Å, where O had 1 Ti at 1.98 Å, 2 Sn at 2.06 Å and 2 O at 2.79 Å. At a charge of 0 the defect has the localised electron. 87% of its orbital is on one Ti. The Ti's 6 bonds to O, of 1.97 to 2.00 Å, lengthen by between 0.02 and 0.08 Å.", "These energies put the crystal 30 meV per atom above its competing phases of other formulas, which is within the functional's error, so it is taken as level with them, which narrows the chemical potentials' range or fixes them.", "At a charge of 0 the defect can capture a hole from the valence-band top, which frees 3.16 eV. The atoms then move, by 1.0 amu^½ Å in mass-weighted distance, and give 0.69 eV to phonons, so the emission peaks at 2.47 eV. Of that relaxation, 0.25 eV is the correction for the cell's size, mostly for the ions' polarisation beyond it. The motion and its forces are only those within the cell. By the forces that set off that motion, the phonons' mean energy is 80 meV, and so the Huang–Rhys factor is 8.6. That makes the band 0.55 eV wide at half its height in the cold, and 0.58 eV at 300 K. The two states' parabolas cross 2.2 eV up, which is the classical barrier to capture without light. Any error in HSE06's gap passes into these energies. Stiff modes rule the phonons' mean energy, so the Huang–Rhys factor is a lower bound. The hole is taken from its band's edge, though by this method it first traps itself in this crystal, by 0.29 eV, which would lower the zero-phonon line by as much. In our tests in GaN, this method's emission peaks were 0.15 to 0.9 eV too low.", "At a charge of −1 the extra electrons spread widely from each of the search's usual starting structures that settled in PBEsol, whose conduction band lies too low. So four distorted starting structures were relaxed again at a k-point where that band lies 0.21 eV higher. None gave a settled structure with those electrons localised in the gap. A DX centre isn't ruled out.", "By this method an electron also traps itself in the perfect crystal, by 0.29 eV, so no more than the rest of its depth binds it to the defect.", "Cl₂ and O₂ are taken as no richer than at 1000 K and 1 bar, and all else is at 0 K. With the Fermi level less than 0.30 eV above the valence-band top its energy is below zero, so it would form until it had pushed the Fermi level back. The supercell's shape and volume were held, and the strain around this Cl reaches its images, so the formation energies may be too high or too low."]}, "run_times": {"this_property": ["Our DFT code, r²SCAN single point, 4 runs: from 15 s (30 atoms, 32 k-points) to 1.9 min (120 atoms, 1 k-point) on 4 vCPUs (Intel Xeon), summing to 3.6 min.", "Our DFT code, HSE06 single point with band energies (30 atoms, 36 k-points, bands at 2 k-points): 78 s on 16 vCPUs (AMD EPYC 9R45).", "Our DFT code, r²SCAN single point with band energies, 2 runs (30 atoms, 50 k-points): 11 s (bands at 4 k-points) and 1.9 min (bands at 14 k-points) on 4 vCPUs.", "Our DFT code, r²SCAN DFPT Γ-point phonons, permittivity and Born charges with their ground state (30 atoms, 50 k-points, further k-points of its own for the field's response): 5.3 min on 4 vCPUs (AMD EPYC 9R45).", "pydefect, finite-size charge corrections, 20 runs: 2 to 7 s each on 4 vCPUs (AMD EPYC), summing to 74 s.", "Its runs, timed or not, include those on the perfect crystal, and any on an element, but not those behind its hull of competing phases."]}}